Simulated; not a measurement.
{"formula": "Ti2Pd9Te", "space_group": "P4/mmm", "property": "electric field gradients and quadrupole couplings", "method": {"name": "r²SCAN", "program": "our DFT code", "known_error": "In our tests on 74 crystals, 83 quadrupole couplings of various elements lay typically 10% from the measured ones, and within 25% four times in five, though small ones can be far off."}, "notes": ["The gradients are for atoms at rest. Vzz is the tensor's principal value of largest size. A coupling is the size of eQVzz/h, for the isotope's tabulated quadrupole moment Q (Stone, IAEA, INDC(NDS)-0833, 2021). A site's number counts its element's sites in the structure's order.", "Spin–orbit coupling is left out, which can move the gradients at and beside Te. In our tests it moved some heavy elements' by next to nothing, and Bi's in Bi₂Se₃ by over half.", "At Pd1, Pd2, Pd3 and Pd4, a coarser mesh of k-points may change the gradient by up to a quarter, or by 0.04 × 10²¹ V/m² where it is small."], "caution": "Some of these results are doubtful; see the notes after them.", "structure": {"cell": {"a": 3.935, "c": 12.01}, "sites": [["Ti", "2g", 0, 0, 0.3368], ["Pd", "1c", 0.5, 0.5, 0], ["Pd", "2e", 0, 0.5, 0.5], ["Pd", "2h", 0.5, 0.5, 0.3414], ["Pd", "4i", 0, 0.5, 0.1844], ["Te", "1a", 0, 0, 0]], "relaxed_in": "r²SCAN", "starting_structure": "a calculated one from the Alexandria database"}, "values": {"sites": {"Ti": {"Vzz_1e21_V_per_m2": -0.06, "asymmetry": 0.0, "Vzz_axis": "along c", "isotope": "49Ti", "quadrupole_coupling_size_MHz": 0.359, "highest_NQR_line_MHz": 0.077}, "Pd1": {"Vzz_1e21_V_per_m2": -7.53, "asymmetry": 0.0, "isotope": "105Pd", "quadrupole_coupling_size_MHz": 120, "highest_NQR_line_MHz": 36.0}, "Pd2": {"Vzz_1e21_V_per_m2": -7.88, "asymmetry": 0.23, "isotope": "105Pd", "quadrupole_coupling_size_MHz": 126, "highest_NQR_line_MHz": 37.3}, "Pd3": {"Vzz_1e21_V_per_m2": -8.6, "asymmetry": 0.0, "isotope": "105Pd", "quadrupole_coupling_size_MHz": 137, "highest_NQR_line_MHz": 41.2}, "Pd4": {"Vzz_1e21_V_per_m2": -8.94, "asymmetry": 0.18, "isotope": "105Pd", "quadrupole_coupling_size_MHz": 143, "highest_NQR_line_MHz": 42.5}, "Te": {"Vzz_1e21_V_per_m2": null}}}, "ground_state": {"method": "r²SCAN", "program": "our DFT code", "energy_above_hull_meV_per_atom": 31, "magnetic_order": "none"}, "notes_on_the_results": {"notes": ["In 10²¹ V/m², Vzz comes out as −1.21 (asymmetry 0.00) at Te. That isn't given as a value, since it changes much with the k-points.", "At Ti, a coarser mesh of k-points changes the gradient by 17%.", "The gradient at Pd1, Pd2, Pd3 and Pd4 is what is left of large parts that cancel. In our repeats of gradients over 0.3 × 10²¹ V/m² that passed our other checks, our DFT code's and VASP's sizes differed by over a quarter at 3 of 36 sites of Pd and 12 of 55 of Pt."]}, "run_times": {"this_property": ["Our DFT code, r²SCAN single point with electric field gradients (12 atoms, 1,014 k-points): 15 s on 16 vCPUs (Intel Xeon).", "Our DFT code, r²SCAN single point with electric field gradients (12 atoms, 486 k-points): 51 s on 4 vCPUs (Intel Xeon).", "Together these used 7.4 vCPU-minutes."]}}